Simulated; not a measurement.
{"formula": "AgZn6Al3", "space_group": "P-3m1", "property": "orbital make-up of the electronic states", "method": {"name": "r²SCAN, with Löwdin's projections of the states", "program": "our DFT code", "known_error": "In our tests on 61 crystals, our DFT code and VASP agreed within 0.05 eV on a centre and 1 point on a share nine times in ten, but another choice of orbitals often changes a share by 10 to 60% of itself, and typically moves a centre by 0.1 eV, or by 0.3 for an early metal's d and 0.7 for a metal's p."}, "notes": ["Our DFT code projects the states on free atoms' orbitals, made orthogonal by Löwdin's method, and our own script averages over energy, so counts and shares are approximate.", "A shell's centre is the mean energy of the middle 80% of its filled states, over all its element's atoms, and its marks are the means around their 10% and 90% points. Its count includes its share of the bonds, so a formally empty shell has one too.", "In our tests against measurement (in arXiv:1505.05245 and arXiv:2007.11150), r²SCAN put the d states of Zn and Cd 1.6 to 3.2 eV too high.", "Energies are from the Fermi level, and states are counted down to −12 eV, or −17 for Zn 3d and Al 3p. A shell may have gaps between its marks, so its centre is a mean and needn't be a level. Weight in a distant band can pull a mark far out, and the centre too.", "Densities of states are of both spins, and are converged to about 5%, except beside narrow peaks and in dips. Those at the Fermi level are averaged over about 0.1 eV, so beside a steep edge they take in its tail."], "caution": "Some of these results are doubtful; see the notes after them.", "structure": {"cell": {"a": 2.848, "c": 21.595}, "sites": [["Ag", "1a", 0, 0, 0], ["Zn", "2d", "1/3", "2/3", 0.1016], ["Zn", "2d", "1/3", "2/3", 0.3993], ["Zn", "2d", "1/3", "2/3", 0.6977], ["Al", "1b", 0, 0, 0.5], ["Al", "2c", 0, 0, 0.2015]], "relaxed_in": "r²SCAN", "starting_structure": "a calculated one from the Alexandria database"}, "values": {"filled_shells": {"Ag 4d": {"electrons_per_atom": 9.9, "centre_eV": -5.43, "lower_mark_eV": -6.9, "upper_mark_eV": -4.1}, "Zn 3d": {"electrons_per_atom": 10.0, "centre_eV": -7.9, "lower_mark_eV": -8.4, "upper_mark_eV": -7.4}, "Al 3p": {"electrons_per_atom": 2.7, "centre_eV": -4.51, "lower_mark_eV": -8.9, "upper_mark_eV": -1.0}}, "states_at_the_fermi_level_per_eV_per_atom": 0.25, "mean_states_per_eV_per_atom_in_ranges_from_the_fermi_level": {"−1.5 to 0 eV": 0.28, "−0.3 to 0 eV": 0.29, "0 to 0.3 eV": 0.25, "0 to 1.5 eV": 0.28}, "shares_at_the_fermi_level_percent": {"Al 3p": 26, "Zn 3d": 2, "Ag 4d": 1, "the rest": 71}, "states_at_the_fermi_level_per_eV_per_atom_of_its_element": {"Ag 4d": 0.026, "Zn 3d": 0.008, "Al 3p": 0.22}}, "ground_state": {"method": "r²SCAN", "program": "our DFT code", "energy_above_hull_meV_per_atom": 30, "magnetic_order": "none"}, "notes_on_the_results": {"notes": ["Within 1.5 eV of the Fermi level the density of states, per eV and atom and averaged over about 0.1 eV, is highest (0.36) at +1.15 eV. Within 1.5 eV of the Fermi level it is lowest (0.23) at +0.35 eV.", "The rest of the states lies in shells that aren't named, such as most elements' outer s, or in no orbital, as between the atoms. At the Fermi level it is so large that the named shells are a poor description. Most metals' empty p shells aren't projected on, so their neighbours' counts and shares take in part of that weight."]}, "run_times": {"this_property": ["Our DFT code, r²SCAN single point with density of states (10 atoms, 588 k-points, 2,028-point k-mesh for the density of states): 15 s on 16 vCPUs (AMD EPYC)."]}}